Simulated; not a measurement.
{"formula": "Cd2Sn2SbP3", "space_group": "C2", "property": "point defect", "of": {"defect": "C on P's site", "site": ["P", "2b", 0, 0.7672, 0.5]}, "method": {"name": "r²SCAN+rVV10 supercell at one k-point, searched from several starting structures in PBEsol, corrected for its size, and set against HSE06's band edges", "program": "VASP 6.6.1, with our DFT code for the band edges and the permittivity, and pydefect 0.10.1 for the correction", "known_error": "Twenty-four acceptors' levels were 0.26 eV from measured ones on average, and mostly too deep; formation energies were 0.5 eV off for Schottky and Frenkel pairs, nearly all in halides, and a like calculation of neutral oxygen vacancies was 0.8 eV off."}, "notes": ["Only the nearest neighbours are listed, so longer bonds may be left out."], "caution": "Some of these results are doubtful; see the notes after them.", "structure": {"cell": {"a": 13.273, "b": 6.029, "c": 6.097, "beta": 116.65}, "sites": [["Cd", "4c", 0.1358, 0, 0.8632], ["Sn", "4c", 0.1286, 0.5332, 0.3909], ["Sb", "2a", 0, 0.2603, 0], ["P", "2b", 0, 0.7672, 0.5], ["P", "4c", 0.2505, 0.2739, 0.7393]], "relaxed_in": "r²SCAN+rVV10", "starting_structure": "a calculated one from the Open Quantum Materials Database"}, "values": {"host_band_gap_eV": 0.8, "stable_charges": [0, -1], "transition_levels": [{"charges": "0/-1", "above_valence_band_eV": 0.03, "below_conduction_band_eV": 0.78, "kind": "shallow acceptor"}], "formation_energy_with_fermi_level_at_valence_band_top_eV": {"0": 3.07, "-1": 3.1}, "formation_energy_with_fermi_level_in_mid_gap_eV": 2.7, "growth_for_these_energies": {"favours_the_defect": "most", "chemical_potentials_from_elements_at_0_K_eV": {"C": 0.0, "P": -0.27}, "in_equilibrium_with": ["the phases into which the crystal would decompose, in its place", "elemental C", "elemental Sn", "solid CdSnP₂ from the Materials Project", "solid CdSnSb₂ from the Materials Project", "solid CdSb from the Materials Project"]}}, "ground_state": {"method": "r²SCAN+rVV10", "program": "our DFT code", "energy_above_hull_meV_per_atom": 25, "magnetic_order": "none"}, "notes_on_the_results": {"notes": ["Charges from +1 to −1 were calculated, in a supercell of 48 atoms whose images lie 11.3 Å apart. There, at one mean-value k-point, away from Γ, VASP relaxed twelve defect structures with PBEsol, and then, with r²SCAN+rVV10, the best at each charge that the defect held. A relaxation stops, often at its first step in the second functional, once it is predicted to gain under 4 meV more in the first or 8 meV in the second, and that gain is counted. One that runs out of steps may have up to 50 meV left. The size correction (after Kumagai and Oba) uses a static permittivity of 13.3 to 14.7 by axis, from our DFT code's perturbation theory with r²SCAN. That functional gives this crystal a direct gap of only 0.48 eV, so the permittivity is a rough one, from a coarse k-mesh that avoids the points of high symmetry. Of two sites it is on the one that is lowest at a charge of −1, by 0.19 eV in PBEsol. Its other charges were started only there, and on another site its levels may differ.", "Aligned by the mean electrostatic potential, HSE06's valence-band top lies 0.21 eV below r²SCAN+rVV10's, and its conduction-band bottom 0.14 eV above r²SCAN+rVV10's, whose gap is 0.46 eV with the supercell's settings. These values leave out spin–orbit coupling, which narrows the ground state's gap by 0.05 eV. Unless it is said below, a deep level stays put while those edges move, so its depth changes by that edge's shift.", "The level (0/−1) is shallow: no deeper state of its hole was found by a search that began in PBEsol, and a hydrogen-like model with a calculated band mass of 0.38 free-electron masses binds it by roughly 0.026 eV.", "At a charge of −1, it has 2 Sn at 2.15 Å and 2 Cd at 2.25 Å, where P had 2 Sn at 2.52 Å and 2 Cd at 2.56 Å.", "These energies put the crystal 25 meV per atom above its competing phases of other formulas, which is within the functional's error, so it is taken as level with them, which narrows the chemical potentials' range or fixes them.", "These numbers aren't settled, and are only for information. With the Fermi level at the valence-band top, the formation energy came out at 4.53 eV at a charge of +1.", "The remaining notes are on the crystal's structure and ground state.", "In r²SCAN+rVV10, a gap as narrow as this crystal's is often half the real one, or less."]}, "run_times": {"this_property": ["Our DFT code, r²SCAN single point, 2 runs (8 atoms): 21 s (50 k-points) and 29 s (200 k-points) on 4 vCPUs.", "Our DFT code, r²SCAN single point with band energies, 2 runs (8 atoms, 120 k-points): 11 s (bands at 5 k-points) and 71 s (bands at 180 k-points) on 4 vCPUs.", "Our DFT code, HSE06 single point with band energies (8 atoms, 75 k-points, bands at 1 k-point): 83 s on 16 vCPUs (AMD EPYC).", "Our DFT code, r²SCAN single point with band energies (8 atoms, 5×5×5 k-mesh, bands at 4 k-points): 10 s on 4 vCPUs (AMD EPYC 9R45).", "Our DFT code, r²SCAN DFPT permittivity and Born charges with their ground state (8 atoms, 48 k-points): 8.2 min on 4 vCPUs (Intel Xeon Platinum 8488C).", "Our DFT code, r²SCAN DFPT Γ-point phonons with their ground state (8 atoms, 48 k-points): 40 min on 4 vCPUs (Intel Xeon 6975P-C).", "pydefect, finite-size charge corrections, 12 runs: 2 to 3 s each on 4 vCPUs (AMD EPYC), summing to 26 s.", "Its runs, timed or not, include those on the perfect crystal, and any on an element, but not those behind its hull of competing phases."]}}